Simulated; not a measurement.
{"formula": "V4O7F5", "space_group": "P1", "property": "refractive index and optical absorption", "method": {"name": "r²SCAN+U by independent particles, moved to HSE06's gap, without excitons, local fields, phonons or spin–orbit coupling", "program": "dft", "known_error": "We have no test on magnets, and in our tests on 54 other crystals with direct gaps over 1.2 eV, it missed the refractive index measured below the gap by 3% on average."}, "notes": ["HSE06 can hold up moments and open a false gap in a compound that is really a metal, as many with one d electron or a mixed valence are.", "The onsets share the error of HSE06's gap. In our tests on seven magnetic oxides of Ti or V, HSE06's gap was 0.9 to 2.2 eV wider than the measured one.", "The remaining notes are on the crystal's structure and ground state.", "r²SCAN+U can choose the wrong magnetic order, or give one to a crystal that really has none.", "A U can give moments to a compound with one d electron that really has none, as it does the metal SrVO₃, and VO₂, whose ions really pair."], "caution": "Some of these results are doubtful; see the notes after them.", "values": {"refractive_index_at_long_wavelengths": 2.13, "electronic_permittivity": 4.52, "refractive_index_at_589_nm": 2.26, "refractive_index_at_589_nm_by_polarisation": {"at 23° from a": 2.17, "at 27° from c": 2.2, "at 19° from b": 2.41}, "birefringence_at_long_wavelengths": 0.168, "birefringence_at_589_nm": 0.234, "abbe_number": null, "onset_of_direct_absorption_at_1_per_μm_eV": 2.21, "onset_above_band_gap_eV": 0.04, "onset_of_direct_absorption_at_10_per_μm_eV": 3.22, "direct_absorption_at_589_nm_per_μm": 0, "efficiency_of_an_ideal_solar_cell_0.5_μm_thick_by_direct_absorption_percent": 10.2}, "structure": {"cell": {"a": 5.186, "b": 5.2, "c": 8.892, "alpha": 105.43, "beta": 90.92, "gamma": 119.62}, "sites": [["V", "1a", 0, 0, 0], ["V", "1a", 0.1694, 0.4792, 0.7597], ["V", "1a", 0.4871, 0.9895, 0.4956], ["V", "1a", 0.7583, 0.4908, 0.2599], ["O", "1a", 0.1111, 0.7479, 0.9415], ["O", "1a", 0.1046, 0.7447, 0.3668], ["O", "1a", 0.1527, 0.232, 0.8924], ["O", "1a", 0.6039, 0.7534, 0.4329], ["O", "1a", 0.6355, 0.2365, 0.3873], ["O", "1a", 0.8116, 0.2662, 0.6783], ["O", "1a", 0.8042, 0.2651, 0.1125], ["F", "1a", 0.2792, 0.7938, 0.6567], ["F", "1a", 0.2887, 0.2522, 0.1841], ["F", "1a", 0.3189, 0.2859, 0.609], ["F", "1a", 0.6209, 0.7589, 0.8707], ["F", "1a", 0.7494, 0.7547, 0.1523]], "relaxed_in": "r²SCAN+U (U = 1 eV on V)", "starting_structure": "a calculated one from the Materials Project"}, "ground_state": {"method": "r²SCAN+U", "program": "dft", "energy_above_hull_meV_per_atom": 11, "magnetic_order": "antiferromagnetic"}, "notes_on_the_results": {"notes": ["Every transition is moved up by 1.37 eV, which makes the least direct gap 2.18 eV, as in HSE06. That is also its band gap, to within 0.02 eV.", "The transition across r²SCAN+U's least direct gap is forbidden or nearly so: its Kane energy 2|p|²/m is under 0.01 eV. No transition at that point up to 3.0 eV higher has a mean Kane energy of 1 eV.", "Some polarisation reaches 1 per μm at 2.19 eV, but from 2.38 to 2.79 eV none does, and only at 3.59 eV do they all. The first polarisation lies at 25° from c and the last at 53° from c, 55° apart. In between, the strongest absorption falls back to 0.25 per μm, at 2.64 eV.", "Up to 9 eV, the mean ε₂, smoothed, has peaks of 1.3 at 3.2 eV, 2.5 at 3.7 eV and 7.9 at 5.9 eV.", "The mean index rises by 0.0973 from 656 to 486 nm, for an Abbe number of 13.0, which doesn't count, since the crystal absorbs at or near those wavelengths.", "Sunlight (AM1.5G) offers 11.1 mA/cm² above the band gap of 2.17 eV, of which a film 500 nm thick on a mirror, with no reflection at its front, absorbs 6.0. With only the radiative loss of a perfect absorber with that gap, a film's efficiency would be 10.2%. That is as uncertain as the absorption near the edge.", "The shift exceeds the gap that it corrects, so the strength of the absorption near the edge is uncertain. Where that absorption is strong, the index is uncertain too, even at long wavelengths. In a magnet one shift for all transitions is crude, and those within an ion's own shell, which colour many such crystals, are missing.", "A weaker band lies below the main absorption, and the onset at 1 per μm may be either's.", "The remaining notes are on the crystal's structure and ground state.", "Started from a learned potential's guess instead, DFT relaxes the crystal into another form, with space group P1 and 12.17 Å³ per atom, which is 5 meV per atom lower."]}, "run_times": {"this_property": ["HSE06 single point with band energies (32 atoms, 16 k-points, bands at 3 k-points, spin-polarised): 2.3 min on 16 vCPUs (AMD EPYC).", "r²SCAN+U single point with independent-particle optics, 2 runs (32 atoms, 96 k-points, spin-polarised): 1.9 min (1 k-point for the optics, 80 empty bands) and 69 min (129 empty bands) on 16 vCPUs (AMD EPYC).", "Together these used 20 vCPU-hours."]}}